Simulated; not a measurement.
{"material": "R-3m PdCoO₂(01-15) on P-6m2 WC(10-10)", "family": "joints between two conductors", "design": {"substrate": "WC", "film": "PdCoO2", "fit": 1}, "method": "One abrupt interface between two stoichiometric slabs in vacuum, at 0 K, with the film strained to the substrate. Indices are on the axes of each space group's standard setting. Each crystal was relaxed beforehand in r²SCAN+rVV10 in VASP. The learned potential PET-MAD ranked its faces and endings, and with D3 chose the arrangement, and but for magnetic metals and some other magnets set the film's thinning and inner displacements and each slab's far face, which DFT holds as they are. r²SCAN+rVV10 in our DFT code (PAW, 480 eV, dipole correction) relaxed up to 6 Å on each side of the interface, and the same atoms of each slab alone, for up to three pairs of endings. The values are those of the pair with the highest work of separation less the cost of its two cuts, which is the potential's less what the bare slabs gain in DFT.", "check_against_measurements": {"summary": "The works were compared with published values for 30 pairs. The 6 pairs of solid elements, whose values rest on estimated surface energies, were 0.27 J/m² off (root mean square), but the 24 of a metal on a carbide, nitride or boride, mostly measured as liquid drops and then raised by 28% (the median by which the solid metals' calculated surface energies exceed their liquids' measured surface tensions), were 1.3 J/m² too high on average, and their differences hardly beat predicting none (1.15 against 1.26 J/m²). The work functions of 41 faces, nearly all of elements, were 0.31 eV off, and 0.11 eV too low on average. Works between other compounds, and the distance, are unchecked. About a fifth of the library was added after this comparison: most of its magnets, ordered alloys and semimetals, every crystal of over 24 atoms, and those with Pr, Nd or a noble gas.", "properties": {"work of separation": {"bar": "missed, with an error in a change of 1.18 J/m², against a bar of 0.45 and 1.44 for predicting no change", "least_change_taken_as_resolved": "1.45 J/m²"}, "contact potential": {"bar": "missed, with an error in a change of 0.41 eV, against a bar of 0.30 and 0.82 for predicting no change", "least_change_taken_as_resolved": "0.45 eV"}}}, "warnings": ["Nothing tests how far the two crystals would react in time, or whether this interface could be grown. Other faces, endings or oxygen contents can give very different values."], "substrate": {"formula": "WC", "space_group": "P-6m2", "lattice_lengths_A": [2.905, 2.905, 2.833], "face": "(10-10)", "cells_in_the_ending": 1, "outer_planes_before_relaxing": "C, W at 0.8 Å, C at 2.5 Å", "on_the_relaxed_bare_face": "each element's outermost atom lies at a depth of 0.0 Å for C and 0.6 Å for W", "bare_work_function_eV": 5.49}, "film": {"formula": "PdCoO2", "space_group": "R-3m", "lattice_lengths_A": [2.817, 2.817, 17.74], "face": "(01-15)", "cells_in_the_ending": 1, "outer_planes_before_relaxing": "Pd, CoO₂ at 1.0 Å, Pd at 2.0 Å, CoO₂ at 3.0 Å", "on_the_relaxed_bare_face": "each element's outermost atom lies at a depth of 0.0 Å for Pd, 0.7 Å for O and 0.9 Å for Co", "note": "The lattice lengths are the unstrained crystal's, and the bare levels the strained film's.", "bare_work_function_eV": 4.39}, "fit": "2 cells of PdCoO₂(01-15) on 5 of WC(10-10), with [2-1-10] along [0001], in 41.1 Å² and 98 atoms; the film is strained by +1.2% and +0.6% in the plane and −1.2% along its normal", "values": {"work_of_separation_J_per_m2": 3.46, "shortest_distance_across_A": 1.45, "contact_potential_eV": -1.1}, "standard_errors": {}, "definitions": {"work_of_separation_J_per_m2": "The energy to part the interface into two relaxed slabs, with the film still strained.", "shortest_distance_across_A": "The shortest distance between an atom of the substrate and one of the film.", "contact_potential_eV": "The film's work function less the substrate's, on the bare faces that join."}, "search": ["the learned potential PET-MAD, with D3's dispersion, relaxed 32 placings of 2 pairs of endings, and has a work of separation of 2.99 J/m² for this one", "WC ends, before relaxing and in one cell of its face, in C, W at 0.8 Å, C at 2.5 Å", "PdCoO₂ ends, before relaxing and in one cell of its face, in Pd, CoO₂ at 1.0 Å, Pd at 2.0 Å, CoO₂ at 3.0 Å"], "other_endings": ["in the same DFT with PdCoO₂ ending in CoO₂, Pd at 1.1 Å, CoO₂ at 2.1 Å, which ranks 1.11 J/m² behind: contact potential +0.29 eV and work of separation 2.35 J/m², with a bare work function of 5.78 eV for PdCoO₂ and O–C nearest across (its joined cell's furthest atom, of C, moved 0.26 Å)"], "bonding": "shortest distance across 1.45 Å (O–C, the film's atom first); contacts within 1.17 times their covalent radii and 0.7 Å of both atoms' shortest: O–C 2.4 per nm² at 1.45 Å, Co–C 2.4 per nm² at 1.97 Å, Pd–C 9.7 per nm² at 2.05–2.12 Å, O–W 2.4 per nm² at 2.37 Å, Pd–W 9.7 per nm² at 2.64–2.72 Å, Co–W 2.4 per nm² at 2.75 Å", "structure": {"cell_A": [[2.833, 0.0, 0.0], [0.0, 14.525, 0.0], [0.0, 0.0, 38.4]], "symbols": "W C W C W C W C W C W C W C W C W C W C W C W C W C W C W C W C W C W C W C W C W C W C W C W C W C O Co O Pd O Co O Pd O Co O Pd O Co O Pd O Co O Pd O Co O Pd O Co O Pd O Co O Pd O Co O Pd O Co O Pd O Co O Pd O Co O Pd", "substrate_atoms": 50, "positions_from_the_learned_potential_A": [[2.83, 14.52, 7.69], [1.41, 1.45, 8.41], [2.83, 1.45, 10.12], [1.41, 14.52, 10.98], [0.0, 0.0, 12.65], [1.42, 1.45, 13.49], [0.0, 1.45, 15.17], [1.42, 14.5, 15.99], [0.0, 14.51, 17.66], [1.42, 1.46, 18.37], [2.83, 2.9, 7.69], [1.41, 4.36, 8.41], [2.83, 4.36, 10.12], [1.41, 2.9, 10.98], [0.0, 2.9, 12.65], [1.42, 4.36, 13.49], [0.0, 4.37, 15.19], [1.42, 2.94, 16.02], [0.0, 2.93, 17.72], [1.42, 4.35, 18.67], [2.83, 5.81, 7.69], [1.41, 7.26, 8.41], [2.83, 7.26, 10.12], [1.41, 5.81, 10.98], [0.0, 5.81, 12.65], [1.42, 7.26, 13.49], [0.0, 7.25, 15.15], [1.42, 5.81, 16.04], [0.0, 5.83, 17.77], [1.42, 7.31, 18.34], [2.83, 8.71, 7.69], [1.41, 10.17, 8.41], [2.83, 10.17, 10.12], [1.41, 8.71, 10.98], [0.0, 8.71, 12.65], [1.42, 10.17, 13.49], [0.0, 10.18, 15.17], [1.42, 8.72, 15.9], [0.0, 8.72, 17.56], [1.42, 10.07, 18.44], [2.83, 11.62, 7.69], [1.41, 13.07, 8.41], [2.83, 13.07, 10.12], [1.41, 11.62, 10.98], [0.0, 11.62, 12.65], [1.42, 13.07, 13.49], [0.0, 13.05, 15.2], [1.42, 11.61, 16.11], [0.01, 11.6, 17.87], [1.42, 13.12, 18.54], [2.83, 14.04, 30.71], [1.41, 12.87, 30.51], [1.41, 4.37, 30.5], [0.0, 1.1, 29.58], [1.42, 12.6, 28.71], [1.42, 4.09, 28.65], [0.0, 2.84, 28.54], [1.42, 14.27, 27.61], [1.42, 3.91, 26.75], [2.83, 2.67, 26.65], [1.42, 1.42, 26.53], [0.0, 12.84, 25.65], [0.0, 2.49, 24.76], [1.42, 1.23, 24.65], [0.0, 14.5, 24.54], [0.0, 4.17, 23.67], [1.42, 1.05, 22.77], [2.83, 14.28, 22.66], [1.42, 13.03, 22.54], [1.42, 2.81, 21.67], [2.83, 14.07, 20.82], [1.41, 12.88, 20.49], [0.0, 11.65, 20.21], [0.0, 1.43, 19.93], [1.41, 6.78, 30.71], [2.83, 5.61, 30.51], [2.83, 11.64, 30.5], [1.42, 8.36, 29.58], [0.0, 5.33, 28.71], [2.83, 11.35, 28.65], [1.42, 10.1, 28.54], [0.0, 7.01, 27.61], [2.83, 11.17, 26.75], [1.42, 9.93, 26.65], [0.0, 8.68, 26.53], [1.42, 5.58, 25.65], [1.42, 9.75, 24.76], [2.83, 8.5, 24.65], [1.42, 7.25, 24.55], [1.42, 11.42, 23.67], [2.83, 8.34, 22.77], [1.42, 7.04, 22.68], [0.0, 5.78, 22.54], [0.0, 10.09, 21.62], [1.41, 6.87, 20.86], [2.83, 5.71, 20.49], [1.42, 4.47, 20.11], [1.42, 8.67, 19.9]], "relaxed_positions_A": [[2.83, 14.52, 7.69], [1.41, 1.45, 8.41], [2.83, 1.45, 10.12], [1.41, 14.52, 10.98], [0.0, 0.0, 12.65], [1.42, 1.45, 13.49], [0.0, 1.45, 15.17], [1.42, 14.5, 16.02], [0.0, 14.5, 17.67], [1.42, 1.46, 18.33], [2.83, 2.9, 7.69], [1.41, 4.36, 8.41], [2.83, 4.36, 10.12], [1.41, 2.9, 10.98], [0.0, 2.9, 12.65], [1.42, 4.36, 13.49], [0.0, 4.37, 15.17], [1.42, 2.93, 16.02], [0.0, 2.93, 17.69], [1.42, 4.36, 18.64], [2.83, 5.81, 7.69], [1.41, 7.26, 8.41], [2.83, 7.26, 10.12], [1.41, 5.81, 10.98], [0.0, 5.81, 12.65], [1.42, 7.26, 13.49], [0.0, 7.25, 15.14], [1.42, 5.8, 16.03], [0.0, 5.82, 17.73], [1.42, 7.31, 18.27], [2.83, 8.71, 7.69], [1.41, 10.17, 8.41], [2.83, 10.17, 10.12], [1.41, 8.71, 10.98], [0.0, 8.71, 12.65], [1.42, 10.17, 13.49], [0.0, 10.19, 15.16], [1.42, 8.72, 15.9], [0.0, 8.71, 17.54], [1.42, 10.08, 18.38], [2.83, 11.62, 7.69], [1.41, 13.07, 8.41], [2.83, 13.07, 10.12], [1.41, 11.62, 10.98], [0.0, 11.62, 12.65], [1.42, 13.07, 13.49], [0.0, 13.05, 15.19], [1.42, 11.61, 16.09], [0.0, 11.6, 17.84], [1.42, 13.1, 18.51], [2.83, 14.03, 30.7], [1.41, 12.86, 30.5], [1.41, 4.36, 30.49], [-0.0, 1.09, 29.57], [1.42, 12.59, 28.69], [1.41, 4.08, 28.64], [-0.0, 2.83, 28.53], [1.42, 14.26, 27.6], [1.41, 3.9, 26.74], [2.83, 2.66, 26.63], [1.42, 1.41, 26.52], [0.0, 12.83, 25.64], [-0.0, 2.48, 24.74], [1.42, 1.22, 24.63], [0.0, 14.49, 24.53], [-0.0, 4.17, 23.67], [1.42, 1.06, 22.74], [2.83, 14.28, 22.63], [1.42, 13.03, 22.52], [1.42, 2.82, 21.67], [2.83, 14.09, 20.8], [1.42, 12.89, 20.47], [0.0, 11.65, 20.21], [0.0, 1.51, 19.91], [1.41, 6.77, 30.7], [2.83, 5.6, 30.5], [2.83, 11.63, 30.49], [1.42, 8.36, 29.57], [-0.0, 5.33, 28.69], [2.83, 11.34, 28.64], [1.42, 10.09, 28.53], [0.0, 7.0, 27.6], [2.83, 11.17, 26.74], [1.41, 9.93, 26.63], [0.0, 8.67, 26.52], [1.42, 5.57, 25.64], [1.42, 9.75, 24.75], [2.83, 8.5, 24.64], [1.42, 7.25, 24.55], [1.42, 11.42, 23.65], [2.83, 8.36, 22.75], [1.42, 7.05, 22.67], [0.0, 5.79, 22.56], [0.0, 10.11, 21.6], [1.42, 6.87, 20.85], [2.83, 5.7, 20.48], [1.42, 4.45, 20.09], [1.42, 8.66, 19.86]], "largest_force_eV_per_A": 0.011}, "run_times": ["structure search with the learned potential PET-MAD and D3 (98 atoms): 139 s on 16 vCPUs (Intel Xeon).", "r²SCAN+rVV10 relaxation of a slab in our DFT code, 5 runs (48 to 98 atoms): 45 to 751 s each on 16 vCPUs (AMD EPYC, Intel Xeon).", "r²SCAN+rVV10 single point of a slab in our DFT code, 5 runs (48 to 98 atoms): 23 to 216 s each on 16 vCPUs (AMD EPYC)."]}